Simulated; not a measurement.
{"formula": "BaEu2PdO5", "space_group": "P4/mbm", "property": "Mössbauer parameters", "of": {"nucleus": "151Eu"}, "method": {"name": "r²SCAN", "program": "dft", "known_error": "In our tests its isomer shifts missed 26 measured ones by 1.3 mm/s on average, of a range of 14."}, "notes": ["The parameters are for atoms at rest. Velocities are for the γ ray of 21.54 keV. The coupling is eQVzz, for the ground level's tabulated quadrupole moment Q of +903 mb (Stone, IAEA, INDC(NDS)-0833, 2021).", "The isomer shift is against EuF₃, from the density at the nucleus by a straight line that is fitted to the measured shifts of 26 sites. It spreads the shifts of Eu(II) about half as widely again as they are measured. For Eu(III) it has held only in oxides and a fluoride. Beside Cl and Br, r²SCAN left that ion partly divalent, and its shift 4 mm/s too low. We haven't compared this nucleus's calculated couplings with measured ones.", "Spin–orbit coupling is left out, which can move the gradients at and beside Eu. In our tests it moved some heavy elements' by next to nothing, and Bi's in Bi₂Se₃ by over half.", "The gradients are those of the magnetic state, whose order, uneven filling of the orbitals or slight distortion can give a site a gradient or an asymmetry that the structure's symmetry forbids.", "The remaining notes are on the crystal's structure and ground state.", "r²SCAN puts Eu's filled 4f levels too high, which narrows the gap of a compound of divalent Eu or closes it, and its volume can be 5% too small. It also binds trivalent Eu too weakly, by about 0.6 eV for each Eu atom beyond its usual error, in our test against measurement.", "Beside the open 4f shell of trivalent Ce, Eu or Yb, the gap in r²SCAN usually opens at the 4f levels, and was 4 to 8 times too narrow in our tests on five oxides.", "r²SCAN can choose the wrong magnetic order, or give one to a crystal that really has none."], "caution": "The crystal's structure or ground state is in some doubt; see the notes after the results.", "values": {"sites": {"Eu": {"isomer_shift_mm_per_s": 0.1, "quadrupole_coupling_mm_per_s": null}}}, "structure": {"cell": {"a": 6.651, "c": 5.909}, "sites": [["Ba", "2a", 0, 0, 0], ["Eu", "4h", 0.1752, 0.6752, 0.5], ["Pd", "2d", 0, 0.5, 0], ["O", "2b", 0, 0, 0.5], ["O", "8k", 0.358, 0.858, 0.25]], "relaxed_in": "r²SCAN", "starting_structure": "a measured one from the Crystallography Open Database"}, "ground_state": {"method": "r²SCAN", "program": "dft", "energy_above_hull_meV_per_atom": 0, "magnetic_order": "ferromagnetic", "kind_of_order_is_decided_in_this_method": false}, "notes_on_the_results": {"notes": ["At Eu the calculation gives a quadrupole coupling eQVzz of −10.38 mm/s, from Vzz = −8.26 at right angles to c and η = 0.17, with Vzz in 10²¹ V/m².", "No quadrupole coupling is given as a value, since the f shell isn't half full, and this calculation can't be relied on for which of its orbitals are filled.", "No hyperfine field is given, since in our tests at Eu and Gd its contact part was 3 to 8 times the whole measured field.", "The remaining notes are on the crystal's structure and ground state.", "Its Eu has a moment of about 6 μB, which marks it as trivalent, or nearly so. The real trivalent ion has no moment in its ground state, since its orbital moment, which is left out here, cancels its spin. r²SCAN also puts its one empty majority-spin 4f level at or just above the Fermi level, which closes any real gap or makes it far too narrow.", "The magnetic order is undecided, since an order that lay near or below parallel spins in rougher runs has no final run on this structure.", "A distortion to a lower symmetry shifts atoms by up to 0.03 Å, which is averaged out in the structure that is given."]}, "run_times": {"this_property": ["r²SCAN single point with electric field gradients, 2 runs (36 atoms, spin-polarised): 2.8 min (100 k-points) and 4.3 min (192 k-points) on 16 vCPUs (AMD EPYC)."]}}